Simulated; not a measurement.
{"formula": "Fe5Co6Rh", "space_group": "Cmmm", "property": "orbital make-up of the electronic states", "method": {"name": "r²SCAN, with Löwdin's projections of the states", "program": "our DFT code", "known_error": "In our tests on 61 crystals, our DFT code and VASP agreed within 0.05 eV on a centre and 1 point on a share nine times in ten, but another choice of orbitals often changes a share by 10 to 60% of itself, and typically moves a centre by 0.1 eV, or by 0.3 for an early metal's d and 0.7 for a metal's p."}, "notes": ["Our DFT code projects the states on free atoms' orbitals, made orthogonal by Löwdin's method, and our own script averages over energy, so counts and shares are approximate.", "A shell's centre is the mean energy of the middle 80% of its filled states, over all its element's atoms, and its marks are the means around their 10% and 90% points. Its count includes its share of the bonds, so a formally empty shell has one too.", "Energies are from the Fermi level, and states are counted down to −12 eV. A shell may have gaps between its marks, so its centre is a mean and needn't be a level. Weight in a distant band can pull a mark far out, and the centre too.", "Densities of states are of both spins, and are converged to about 5%, except beside narrow peaks and in dips. Those at the Fermi level are averaged over about 0.1 eV, so beside a steep edge they take in its tail.", "The rest of the states lies in shells that aren't named, such as most elements' outer s, or in no orbital, as between the atoms. Most metals' empty p shells aren't projected on, so their neighbours' counts and shares take in part of that weight.", "The remaining notes are on the crystal's structure and ground state.", "r²SCAN puts the magnetic metals Cr, Fe and Co too low in energy beside many of their compounds, so one that has been made can seem unstable, most of all where that element is among its competing phases.", "r²SCAN can give a metal moments that are too large, or that the real one lacks, and can choose the wrong order."], "caution": "The crystal's structure or ground state is in some doubt; see the notes after the results.", "structure": {"cell": {"a": 4.023, "b": 12.105, "c": 5.745}, "sites": [["Fe", "2a", 0, 0, 0], ["Fe", "4i", 0, 0.3336, 0], ["Fe", "4j", 0, 0.3351, 0.5], ["Co", "4l", 0, 0.5, 0.2392], ["Co", "8n", 0, 0.1697, 0.2466], ["Rh", "2d", 0, 0, 0.5]], "relaxed_in": "r²SCAN", "starting_structure": "a calculated one from the Alexandria database"}, "values": {"filled_shells": {"Fe 3d": {"electrons_per_atom": 6.6, "centre_eV": -3.42, "lower_mark_eV": -5.4, "upper_mark_eV": -1.6}, "Co 3d": {"electrons_per_atom": 7.7, "centre_eV": -2.93, "lower_mark_eV": -5.1, "upper_mark_eV": -1.4}, "Rh 4d": {"electrons_per_atom": 8.4, "centre_eV": -3.43, "lower_mark_eV": -5.6, "upper_mark_eV": -1.1}}, "states_at_the_fermi_level_per_eV_per_atom": 0.52, "mean_states_per_eV_per_atom_in_ranges_from_the_fermi_level": {"−1.5 to 0 eV": 0.58, "−0.3 to 0 eV": 0.49, "0 to 0.3 eV": 0.62, "0 to 1.5 eV": 1.04}, "shares_at_the_fermi_level_percent": {"Co 3d": 35, "Fe 3d": 31, "Rh 4d": 17, "the rest": 17}, "states_at_the_fermi_level_per_eV_per_atom_of_its_element": {"Fe 3d": 0.39, "Co 3d": 0.37, "Rh 4d": 1.06}}, "ground_state": {"method": "r²SCAN", "program": "our DFT code", "energy_above_hull_meV_per_atom": 23, "magnetic_order": "ferromagnetic"}, "notes_on_the_results": {"notes": ["Within 1.5 eV of the Fermi level the density of states, per eV and atom and averaged over about 0.1 eV, is highest (2.31) at the upper end of that range. Within 1.5 eV of the Fermi level it is lowest (0.22) at −0.60 eV.", "The remaining notes are on the crystal's structure and ground state.", "The ground state leaves out spin–orbit coupling, which is strong on Rh, and can change or remove the moments, and with them the order and any gap."]}, "run_times": {"this_property": ["Our DFT code, r²SCAN single point with density of states (12 atoms, 486 k-points, 3,468-point k-mesh for the density of states, spin-polarised): 87 s on 16 vCPUs (AMD EPYC)."]}}